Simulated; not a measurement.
{"formula": "ZnMnSiO4", "space_group": "Cmcm", "property": "electronic permittivity and Born charges", "method": {"name": "HSE06 perturbation theory, with the ions held, on the structure from r²SCAN+U (U = 1.7 eV on Mn), in its magnetic order", "program": "dft", "known_error": "In our tests of HSE06 on 15 magnetic insulators, beside four in which it gave no value or didn't finish, the electronic permittivity was typically 6% from the measured one, and no crystal's mean error was much over 10%, except in two compounds of Eu, whose values were 20 and 51% too high."}, "notes": ["The indices and the reflectance, at normal incidence, hold well below the gap and above the vibrations, and the polarisability is by Clausius and Mossotti's relation. A single permittivity is a mean over directions, and the single index and the reflectance follow from the mean electronic permittivity. The principal indices are listed lowest first, and the birefringence is their spread.", "Tensors have x along a and y in the plane of a and b, and a Born tensor is that of the atom at its site's listed position, with a row for each direction of the field. An element's sites are numbered in the structure's order.", "The structure's stability wasn't tested in HSE06.", "The remaining notes are on the crystal's structure and ground state.", "In our tests on oxides of divalent Mn or Ni, the gap in r²SCAN with a U was mostly too narrow, by up to 1.8 eV.", "r²SCAN+U can choose the wrong magnetic order, or give one to a crystal that really has none."], "values": {"electronic_permittivity": 3.32, "refractive_index": 1.82, "principal_refractive_indices": [1.798, 1.834, 1.834], "birefringence": 0.036, "reflectance_below_the_gap": 0.085, "electronic_polarisability_Å3_per_formula_unit": 7.99, "electronic_permittivity_tensor": [[3.23, 0, 0], [0, 3.36, 0], [0, 0, 3.36]], "born_charges_e": [{"site": "Zn", "mean": 2.16, "tensor": [[1.91, 0, 0], [0, 2.23, 0], [0, 0, 2.33]]}, {"site": "Mn", "mean": 2.49, "tensor": [[2.64, 0, 0], [0, 2.55, 0.02], [0, -0.02, 2.29]]}, {"site": "Si", "mean": 3.14, "tensor": [[2.98, 0, 0], [0, 3.22, 0], [0, 0, 3.23]]}, {"site": "O1", "mean": -1.89, "tensor": [[-1.29, 0, 0], [0, -2.08, -0.26], [0, -0.35, -2.3]]}, {"site": "O2", "mean": -2.01, "tensor": [[-2.47, 0.23, 0], [0.26, -1.92, 0], [0, 0, -1.63]]}]}, "structure": {"cell": {"a": 5.738, "b": 8.728, "c": 6.126}, "sites": [["Zn", "4c", 0, 0.3364, 0.25], ["Mn", "4a", 0, 0, 0], ["Si", "4c", 0, 0.6446, 0.25], ["O", "8f", 0, 0.2467, 0.5349], ["O", "8g", 0.2237, 0.5247, 0.25]], "relaxed_in": "r²SCAN+U (U = 1.7 eV on Mn)", "starting_structure": "a calculated one from the Alexandria database"}, "ground_state": {"method": "r²SCAN+U", "program": "dft", "energy_above_hull_meV_per_atom": 28, "magnetic_order": "antiferromagnetic"}, "run_times": {"this_property": ["HSE06 single point (14 atoms, 36 k-points, spin-polarised): 13 s on 16 vCPUs (AMD EPYC).", "HSE06 DFPT permittivity and Born charges with their ground state (14 atoms, 36 k-points, further k-points of its own for the field's response, spin-polarised): 4.1 min on 16 vCPUs (AMD EPYC).", "Together these used 69 vCPU-minutes."]}}